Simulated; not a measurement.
{"formula": "BaSm2PdO5", "space_group": "P4/mbm", "property": "effective masses", "method": {"name": "r²SCAN without spin–orbit coupling or phonons, as the bare bands' conductivity masses, averaged over each edge's carriers at 300 K", "program": "Our DFT code and BoltzTraP2 26.3.1"}, "notes": ["A carrier's mass is the harmonic mean over directions.", "The distance to the next band is the least at one k-point, among the states within 0.1 eV of the edge.", "Real 4f levels, which are left out, can lie within the gap, and then take the place of a band edge.", "Coordinates of k are in the reciprocal axes of the conventional cell.", "The remaining notes are on the crystal's structure and ground state.", "Sm is calculated as trivalent, with its 4f electrons held in the core, so their moment and levels are left out. Its PAW file is pslibrary's, regenerated with an added f projector that was set by agreement with VASP.", "Sm's empty 4f level may really lie below the conduction band, and narrow the gap.", "The gap in r²SCAN is usually too narrow, unless a real 4f level lies inside it."], "caution": "Some of these results are doubtful; see the notes after them.", "structure": {"cell": {"a": 6.665, "c": 5.894}, "sites": [["Ba", "2a", 0, 0, 0], ["Sm", "4h", 0.1727, 0.6727, 0.5], ["Pd", "2d", 0, 0.5, 0], ["O", "2b", 0, 0, 0.5], ["O", "8k", 0.3592, 0.8592, 0.2534]], "relaxed_in": "r²SCAN", "starting_structure": "a measured one from the Crystallography Open Database"}, "values": {"electron_mass_mₑ": 3.4, "electron_masses_by_direction_mₑ": {"in the ab plane": 4.0, "along c": 2.6}, "electron_density_of_states_mass_mₑ": 8.9, "effective_density_of_conduction_states_at_300_K_per_cm3": 6.6e+20, "conduction_bottom_at": "near k = (0.27, 0.27, 0.5)", "distance_to_the_next_conduction_band_eV": 0.0, "hole_mass_mₑ": 3.7, "hole_masses_by_direction_mₑ": {"in the ab plane": 4.0, "along c": 3.1}, "hole_density_of_states_mass_mₑ": 9.1, "effective_density_of_valence_states_at_300_K_per_cm3": 6.9e+20, "valence_top_at": "Z", "distance_to_the_next_valence_band_eV": 0.0}, "ground_state": {"method": "r²SCAN", "program": "our DFT code", "energy_above_hull_meV_per_atom": 0, "magnetic_order_without_4f_moments": "none"}, "notes_on_the_results": {"notes": ["Two bands meet at the valence top."], "on_the_method": {"known_error": "We have no test on bands as narrow as its electrons' and holes', whose masses depend strongly on the functional, and whose real carriers often hop as small polarons."}}, "run_times": {"this_property": ["Our DFT code, r²SCAN single point with band energies, 2 runs (18 atoms, 36 k-points): 8 s (bands at 1 k-point) and 20 s (bands at 30 k-points) on 4 vCPUs (AMD EPYC).", "Our DFT code, r²SCAN single point with band energies, 5 runs (18 atoms, 36 k-points): from 14 s (bands at 83 k-points) to 20 s (bands at 320 k-points) on 16 vCPUs (AMD EPYC), summing to 87 s.", "BoltzTraP2, band interpolation and Boltzmann transport (18 atoms, 8 bands, 500 irreducible k-points): 10 s on 4 vCPUs (AMD EPYC).", "Together these used 26 vCPU-minutes."]}}